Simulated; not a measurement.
{"formula": "Hf10NbAlSb4", "space_group": "I422", "property": "electric field gradients and quadrupole couplings", "method": {"name": "r²SCAN", "program": "dft", "known_error": "In our tests on 74 crystals, 83 quadrupole couplings of various elements lay typically 10% from the measured ones, and within 25% four times in five, though small ones can be far off."}, "notes": ["The gradients are for atoms at rest. Vzz is the tensor's principal value of largest size. A coupling is the size of eQVzz/h, for the isotope's tabulated quadrupole moment Q (Stone, IAEA, INDC(NDS)-0833, 2021). A site's number counts its element's sites in the structure's order.", "Spin–orbit coupling is left out, which can move the gradients at and beside Hf and Sb. In our tests it moved some heavy elements' by next to nothing, and Bi's in Bi₂Se₃ by over half."], "caution": "Some of these results are doubtful; see the notes after them.", "structure": {"cell": {"a": 11.037, "c": 5.581}, "sites": [["Hf", "4c", 0, 0.5, 0], ["Hf", "16k", 0.0759, 0.2149, 0.244], ["Nb", "2a", 0, 0, 0], ["Al", "2b", 0, 0, 0.5], ["Sb", "8j", 0.1634, 0.6634, 0.25]], "relaxed_in": "r²SCAN", "starting_structure": "a calculated one, made by putting other elements into a structure from the Materials Project or the Crystallography Open Database and relaxing it with the learned potential PET-OMat"}, "values": {"sites": {"Hf1": {"Vzz_1e21_V_per_m2": 2.77, "asymmetry": 0.91, "isotope": "177Hf", "quadrupole_coupling_size_MHz": 226, "highest_NQR_line_MHz": 44.0}, "Hf2": {"Vzz_1e21_V_per_m2": -10.6, "asymmetry": 0.92, "isotope": "177Hf", "quadrupole_coupling_size_MHz": 866, "highest_NQR_line_MHz": 169}, "Nb": {"Vzz_1e21_V_per_m2": 1.03, "asymmetry": 0.0, "isotope": "93Nb", "quadrupole_coupling_size_MHz": 8.0, "highest_NQR_line_MHz": 1.33}, "Al": {"Vzz_1e21_V_per_m2": -1.28, "asymmetry": 0.0, "isotope": "27Al", "quadrupole_coupling_size_MHz": 4.53, "highest_NQR_line_MHz": 1.36}, "Sb": {"Vzz_1e21_V_per_m2": 14.1, "asymmetry": 0.75, "Vzz_axis": "at 61° to its shortest bond (to Hf)", "isotope": "121Sb", "quadrupole_coupling_size_MHz": 185, "highest_NQR_line_MHz": 50.9}}}, "ground_state": {"method": "r²SCAN", "program": "dft", "energy_above_hull_meV_per_atom": 50, "magnetic_order": "none"}, "notes_on_the_results": {"notes": ["By Löwdin's projections, Sb's p orbital along the axis of Vzz holds 1.18 electrons, and the two across it 1.24 each on average. These counts move charge from anions to cations, so they compare only between sites with like neighbours, and to about 0.03 electron. In our tests an imbalance of under 0.2 electron followed the gradient poorly.", "At Hf1, Hf2, Nb and Al, a coarser mesh of k-points may change the gradient by up to a quarter, or by 0.04 × 10²¹ V/m² where it is small.", "Where the asymmetry is near 1, Vzz's sign and axis say little."]}, "run_times": {"this_property": ["r²SCAN single point with electric field gradients, 2 runs (16 atoms): 39 s (320 k-points) and 75 s (648 k-points) on 16 vCPUs (Intel Xeon).", "r²SCAN single point (16 atoms, 320 k-points): 61 s on 16 vCPUs (Intel Xeon).", "Together these used 47 vCPU-minutes."]}}